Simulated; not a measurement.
{"formula": "Y4SnSe2", "space_group": "Cmcm", "property": "Bader charges", "method": {"name": "r²SCAN+rVV10, with Bader's analysis of the density", "program": "our DFT code", "known_error": "In our tests on over 100 crystals, our DFT code's and VASP's mean charges of an element differed by 0.01 e in the median, and by about 0.3 e at most, in perchlorates, where our DFT code's match a calculation with all the electrons."}, "notes": ["Sites are numbered by element in the order of the structure's list, and are given only where an element's atoms differ by 0.05 e or more.", "A Bader charge is not an oxidation state: in a salt it's usually smaller, and in an alloy it also counts how the atoms share the space.", "Our own script averages the atoms' charges, and gives any maximum of the density on a bond between two like atoms of a non-metal or metalloid to those atoms.", "Electrons between the atoms, as in an electride, count as an atom's unless the density has a maximum there.", "The values leave out spin–orbit coupling."], "caution": "The crystal's structure or ground state is in some doubt; see the notes after the results.", "structure": {"cell": {"a": 4.164, "b": 13.173, "c": 13.606}, "sites": [["Y", "4a", 0, 0, 0], ["Y", "4c", 0, 0.4391, 0.25], ["Y", "8f", 0, 0.2704, 0.6233], ["Sn", "4c", 0, 0.1072, 0.25], ["Se", "8f", 0, 0.3647, 0.0592]], "relaxed_in": "r²SCAN+rVV10", "starting_structure": "a calculated one from the Alexandria database"}, "values": {"mean_charges_e": {"Y": 1.44, "Sn": -2.26, "Se": -1.74}, "charges_of_unlike_sites_e": {"Y1": 1.61, "Y2": 1.45, "Y3": 1.34}, "mean_basin_volumes_Å3": {"Y": 19.4, "Sn": 45.5, "Se": 31.8}}, "ground_state": {"method": "r²SCAN+rVV10", "program": "our DFT code", "energy_above_hull_meV_per_atom": 35, "magnetic_order": "ferromagnetic", "kind_of_order_is_decided_in_this_method": false}, "notes_on_the_results": {"notes": ["The remaining notes are on the crystal's structure and ground state.", "The magnetic order is undecided, since the lowest states are too close to rank with confidence. DFT often gives a metal weak moments that the real one lacks, so this one's may not be real."]}, "run_times": {"this_property": ["Our DFT code, r²SCAN+rVV10 single point with Bader charges (14 atoms, 240 k-points, spin-polarised): 56 s on 16 vCPUs (AMD EPYC)."]}}